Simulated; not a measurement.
{"property": "hyperfine couplings of a paramagnetic defect, as ESR and ENDOR would see them", "host": "polar orthorhombic HfO₂", "formula": "HfO2", "defect": "C on a site of O next to Si on a site of Hf", "symbol": "C_O–Si_Hf", "charge": 1, "spin_S": "1/2", "lies_on": "site 2 of O's 2 kinds (4 Hf at a mean 2.18 Å in the crystal)", "method": "Every coupling is calculated by DFT, and not measured, in the plane-wave PAW program VASP 6.6.1 (a patched build), with the tensors as in Szász, Hornos, Marsman and Gali (Phys. Rev. B 88, 075202). Each is under its method's name: the screened hybrid HSE06; DD-PBE0, an unscreened hybrid with a share of 1/ε∞ = 0.212 of exact exchange (with ε∞ from r²SCAN in our DFT code); the meta-GGA r²SCAN; or the GGA PBEsol. With less exact exchange a trapped carrier tends to spread further. The cell has 144 sites, on r²SCAN's lattice from our DFT code, with the Γ point alone, a cutoff of 400 eV and the PAW files C, Hf_sv, O and Si_GW. The starting structure and the spin came from an earlier search over sites, shapes and spins, in r²SCAN and HSE06 in our DFT code. HSE06 relaxed it at that spin, aiming at forces under 0.05 eV/Å. Each method was then made self-consistent at that one structure and spin, from HSE06's orbitals. The contact term includes VASP's perturbative term for the core's polarisation at C and O, which VASP finds with a GGA's potential in every method. It leaves out the frozen core's polarisation at Hf and Si. No quadrupole coupling is given for Hf, as the field gradient there depends too much on the PAW file or on spin–orbit coupling. The calculation is scalar-relativistic, with no spin–orbit coupling, and so has no g shift and no orbital term. It has no vibrations either. Nuclear spins, moments and abundances are from EasySpin's table, after Stone (IAEA INDC(NDS)-0658 and 0650).", "lab_check": "For nuclei other than transition-metal guests' own, the method passed its check against 73 measured couplings of 45 centres: HSE06's median error in a coupling's size was 7%, with 65 within 30%. DD-PBE0's was 7%, r²SCAN's 10% and PBEsol's 19%. HSE06's median error in 16 measured quadrupole couplings' sizes was 8%, and 58 of 71 centres had the point group of their source's model. Signs weren't checked, and many of the measured values were read from abstracts or from others' tables. Another 8 measured centres have no finished calculation.", "known_error": "In tests in HSE06 on a few centres, the largest coupling of the atom with the most spin changed by up to 7% in a cell twice as large (5 centres, in SiC, AlN, Si₃N₄ and HfO₂), by up to 3% with a higher cutoff and finer grids (9 centres), and by under 1% when relaxed further (10). In the first two of those tests, weaker couplings changed by up to 11% and 6%. All of those were at the Γ point. For five more centres in smaller cells of InGaZnO₄, In₂O₃ and ZnO, three of them at a mean-value point, the higher cutoff and finer grids changed none by over 4%. In narrower gaps the spin reaches further, and the errors are larger: for Se⁺ in Si, in PBEsol, 512 sites on a mesh changed the nearest Si's coupling by about 20%, and a weaker one by over a factor of two. Each PAW file was tested on a few small radicals or free ions, against all-electron X2C in PySCF in the same functional, with the coupling's operator by our own code. Each isotope below has VASP's error in a for the worst test with s-like spin, and for the worst with pure p or d spin, whose a comes from polarisation alone, where there was such a test. Those errors are percentages of the all-electron HSE06 value, and a positive one lies on the side away from zero. With p or d spin, much of r²SCAN's and PBEsol's difference from HSE06 in a is this error in the core's treatment, so b and the atoms' spins compare the functionals more fairly. The field gradients weren't tested in that way. Quadrupole couplings of B, Zn, Ga, Ge and In may be somewhat off. Searching 61 defects again, with three times the random moves, found a lower state at 7 of their 183 stable charges (4%).", "definitions": "Couplings are for H = S·A·I, with the state's whole spin S, and include the sign of the isotope's magnetic moment. The isotropic part a is the contact term. The axial part b is half of the dipolar principal value of largest size, so an axial tensor has a + 2b along its axis and a − b across it. At g = 2, 28.0 MHz splits a line by 1 mT. Vzz is the electric field gradient's principal value of largest size, and η is |Vxx − Vyy|/|Vzz|. In the methods other than HSE06, b and Vzz are from the principal values whose axes lie nearest to HSE06's. An atom's spin is the net spin, in electrons, of all the space that is nearer to it than to any other atom, so a vacancy's is shared among its neighbours. The parts by angular momentum are those within its PAW sphere, which misses much of a diffuse orbital and can take in some of a neighbour's. Places are in Å from the defect's middle. They and the axes are in the Cartesian frame of the primitive cell below. A small v is a vacancy.", "notes": ["In the search for starts this host's cell held electrons even around isovalent Zr, so a weakly held electron may be partly the host's own."], "structure_in_HSE06": {"in_words": "One C lies between the sites, with 1 O at 1.43 Å, 1 Si at 1.85 Å and 2 Hf at 2.35 to 2.82 Å. One Si lies 0.68 Å from a 7-fold site of Hf, with 3 O at 1.66 to 1.68 Å and 1 C at 1.85 Å. A 4-fold site of O is empty, 1.11 Å from the C and 2.47 Å from the Si. Those two atoms are 1.85 Å apart.", "atoms_as_element_x_y_z_spin": ["C 0.27 0.41 -0.33 0.73", "Si -0.90 -1.01 -0.38 0.02", "O 0.83 0.63 -1.62 0.09", "O 0.01 -2.16 -1.16 0.01", "O -1.26 -1.41 1.20 0.00", "O -2.38 -1.29 -1.14 0.00", "Hf -0.50 1.97 1.89 0.00", "O 0.79 0.60 3.00 0.00", "Hf 1.92 2.07 -0.51 0.00", "Hf 2.29 -0.47 2.01 0.01", "O 1.30 2.90 1.27 0.00", "O 3.18 0.93 0.71 0.01", "O -2.07 1.04 0.78 0.03", "O 0.14 3.04 -1.31 0.02", "O 1.34 -2.08 1.26 0.02", "O -1.97 1.18 -1.93 0.01"]}, "spin_on_all_atoms_by_element": {"HSE06": {"C": 0.72, "Hf": 0.04, "O": 0.21, "Si": 0.02}, "DD-PBE0": {"C": 0.72, "Hf": 0.04, "O": 0.21, "Si": 0.02}, "r²SCAN": {"C": 0.72, "Hf": 0.04, "O": 0.22, "Si": 0.02}, "PBEsol": {"C": 0.66, "Hf": 0.07, "O": 0.25, "Si": 0.02}}, "isotopes": {"¹³C": {"I": "1/2", "γ/2π_MHz/T": 10.708, "natural_abundance_percent": 1.07, "tests_on_radicals": {"with s-like spin": {"all_electron_a_in_HSE06_MHz": 288, "VASP's_error_percent": {"HSE06": 1, "r²SCAN": 9, "PBEsol": 5}}, "with pure p spin": {"all_electron_a_in_HSE06_MHz": 83.2, "VASP's_error_percent": {"HSE06": 5, "r²SCAN": 40, "PBEsol": 19}}, "VASP's_error_in_b_in_HSE06_percent": 3}}, "²⁹Si": {"I": "1/2", "γ/2π_MHz/T": -8.465, "natural_abundance_percent": 4.6832, "tests_on_radicals": {"with s-like spin": {"all_electron_a_in_HSE06_MHz": -416, "VASP's_error_percent": {"HSE06": 1, "r²SCAN": -5, "PBEsol": 2}}, "with pure p spin": {"all_electron_a_in_HSE06_MHz": -145, "VASP's_error_percent": {"HSE06": 3, "r²SCAN": -15, "PBEsol": 8}}, "VASP's_error_in_b_in_HSE06_percent": -1}}, "¹⁷O": {"I": "5/2", "γ/2π_MHz/T": -5.774, "Q_barn": -0.0256, "natural_abundance_percent": 0.038, "tests_on_radicals": {"with s-like spin": {"all_electron_a_in_HSE06_MHz": -275, "VASP's_error_percent": {"HSE06": 3, "r²SCAN": 15, "PBEsol": 6}}, "with pure p spin": {"all_electron_a_in_HSE06_MHz": -58.8, "VASP's_error_percent": {"HSE06": 5, "r²SCAN": 69, "PBEsol": 19}}, "VASP's_error_in_b_in_HSE06_percent": 2}}, "¹⁷⁷Hf": {"I": "7/2", "γ/2π_MHz/T": 1.728, "Q_barn": 3.37, "natural_abundance_percent": 18.6, "tests_on_radicals": {"with pure d spin": "none", "with s-like spin": {"all_electron_a_in_HSE06_MHz": 511, "VASP's_error_percent": {"HSE06": 10, "r²SCAN": 10, "PBEsol": 12}}, "VASP's_error_in_b_in_HSE06_percent": -7}}}, "about_the_shells": "No symmetry was imposed on the runs. The approximate point group has those of the crystal's operations that keep the nearby atoms within 0.07 Å (0.2 Å in a flexible network, if its bonds match), and the main spins and their couplings within 15%, in HSE06 or on a mesh if one was run. Spins and tensors are averaged over it, since the supercell and its k-point often have less symmetry than the defect. Where they split like nuclei by more than that, the group found is too low. A shell is the nuclei of one element that lie about as far from the defect's middle and whose principal values match within about 5% of the largest, by symmetry or by chance. Its values are their mean, and its place, neighbours and axis are those of one of them. Only the defect's own atoms, those with the most spin and the most strongly coupled are given, and none that lies nearly as close to the defect's image in the next cell. The values are for one frozen structure, whose spin can be gathered on fewer atoms than ESR finds. A real centre that hops or tunnels between like distortions shows their average, and one on another of the host's sites may differ.", "approximate_point_group": "C1", "shells": [{"nucleus": "¹³C", "count": 1, "role": "the defect's own and the one with the most spin in HSE06", "place_Å": "0.27 0.41 -0.33", "neighbours": "1 O at 1.43 Å, 1 Si at 1.85 Å and 2 Hf at 2.35 to 2.82 Å", "spin_on_each_atom": {"HSE06": 0.725, "DD-PBE0": 0.719, "r²SCAN": 0.722, "PBEsol": 0.662}, "spin_in_its_sphere_in_HSE06": {"s": 0.026, "p": 0.369}, "isotropic_a_MHz": {"HSE06": 91.4, "DD-PBE0": 88.1, "r²SCAN": 159, "PBEsol": 69.0}, "core's_part_of_a_in_HSE06_MHz": -79.6, "axial_b_MHz": {"HSE06": 69.0, "DD-PBE0": 68.6, "r²SCAN": 71.2, "PBEsol": 62.3}, "principal_values_in_HSE06_MHz": [229, 24.9, 19.9], "axis_of_b_in_HSE06": "0.71 -0.68 0.18"}, {"nucleus": "²⁹Si", "count": 1, "role": "the defect's own", "place_Å": "-0.90 -1.01 -0.38", "from_the_nearest_atom_with_the_most_spin_Å": 1.85, "neighbours": "3 O at 1.66 to 1.68 Å and 1 C at 1.85 Å", "spin_on_each_atom": {"HSE06": 0.022, "DD-PBE0": 0.022, "r²SCAN": 0.019, "PBEsol": 0.024}, "spin_in_its_sphere_in_HSE06": {"s": -0.004, "p": 0.001, "d": 0.008}, "isotropic_a_MHz": {"HSE06": 36.4, "DD-PBE0": 35.0, "r²SCAN": 37.0, "PBEsol": 28.3}, "axial_b_MHz": {"HSE06": -2.86, "DD-PBE0": -2.86, "r²SCAN": -2.88, "PBEsol": -2.91}, "principal_values_in_HSE06_MHz": [40.0, 38.7, 30.7], "axis_of_b_in_HSE06": "0.75 -0.54 0.38"}, {"nucleus": "¹⁷O", "count": 1, "place_Å": "0.83 0.63 -1.62", "from_the_nearest_atom_with_the_most_spin_Å": 1.43, "neighbours": "1 C at 1.43 Å and 3 Hf at 2.13 to 2.36 Å", "spin_on_each_atom": {"HSE06": 0.087, "DD-PBE0": 0.088, "r²SCAN": 0.088, "PBEsol": 0.094}, "spin_in_its_sphere_in_HSE06": {"s": 0.001, "p": 0.058}, "isotropic_a_MHz": {"HSE06": -8.73, "DD-PBE0": -7.99, "r²SCAN": -19.7, "PBEsol": -2.64}, "core's_part_of_a_in_HSE06_MHz": 11.1, "axial_b_MHz": {"HSE06": -14.9, "DD-PBE0": -15.0, "r²SCAN": -14.0, "PBEsol": -15.3}, "principal_values_in_HSE06_MHz": [-38.5, 7.2, 5.11], "axis_of_b_in_HSE06": "0.78 -0.59 0.19", "quadrupole_coupling_eQVzz/h_MHz": {"HSE06": -7.46, "DD-PBE0": -7.43, "r²SCAN": -7.43, "PBEsol": -6.93}, "η_in_HSE06": 0.08}, {"nucleus": "¹⁷O", "count": 1, "place_Å": "-2.07 1.04 0.78", "from_the_nearest_atom_with_the_most_spin_Å": 2.67, "neighbours": "3 Hf at 2.07 to 2.13 Å", "spin_on_each_atom": {"HSE06": 0.033, "DD-PBE0": 0.034, "r²SCAN": 0.034, "PBEsol": 0.039}, "spin_in_its_sphere_in_HSE06": {"s": 0.002, "p": 0.023}, "isotropic_a_MHz": {"HSE06": -21.1, "DD-PBE0": -20.8, "r²SCAN": -22.4, "PBEsol": -19.2}, "core's_part_of_a_in_HSE06_MHz": 3.65, "axial_b_MHz": {"HSE06": -4.93, "DD-PBE0": -4.99, "r²SCAN": -5.19, "PBEsol": -5.56}, "principal_values_in_HSE06_MHz": [-31.0, -16.3, -16.1], "axis_of_b_in_HSE06": "0.75 -0.23 -0.62", "quadrupole_coupling_eQVzz/h_MHz": {"HSE06": 1.8, "DD-PBE0": 1.76, "r²SCAN": 1.68, "PBEsol": 1.44}, "η_in_HSE06": 0.57}, {"nucleus": "¹⁷⁷Hf", "count": 1, "place_Å": "2.24 -0.40 -3.08", "from_the_nearest_atom_with_the_most_spin_Å": 3.47, "neighbours": "7 O at 2.03 to 2.27 Å", "spin_on_each_atom": {"HSE06": 0.009, "DD-PBE0": 0.01, "r²SCAN": 0.011, "PBEsol": 0.012}, "spin_in_its_sphere_in_HSE06": {"p": 0.001, "d": 0.008}, "isotropic_a_MHz": {"HSE06": 14.7, "DD-PBE0": 15.0, "r²SCAN": 15.0, "PBEsol": 16.5}, "axial_b_MHz": {"HSE06": 1.14, "DD-PBE0": 1.17, "r²SCAN": 1.1, "PBEsol": 1.32}, "principal_values_in_HSE06_MHz": [17.0, 13.7, 13.4], "axis_of_b_in_HSE06": "0.69 -0.39 -0.61"}, {"nucleus": "¹⁷⁷Hf", "count": 1, "place_Å": "-0.47 2.01 -3.03", "from_the_nearest_atom_with_the_most_spin_Å": 3.23, "neighbours": "7 O at 2.01 to 2.36 Å", "spin_on_each_atom": {"HSE06": 0.008, "DD-PBE0": 0.009, "r²SCAN": 0.009, "PBEsol": 0.011}, "spin_in_its_sphere_in_HSE06": {"p": 0.001, "d": 0.006}, "isotropic_a_MHz": {"HSE06": 13.5, "DD-PBE0": 13.7, "r²SCAN": 13.8, "PBEsol": 15.4}, "axial_b_MHz": {"HSE06": 1.75, "DD-PBE0": 1.8, "r²SCAN": 1.7, "PBEsol": 2.1}, "principal_values_in_HSE06_MHz": [17.0, 11.9, 11.5], "axis_of_b_in_HSE06": "-0.51 0.70 -0.49"}, {"nucleus": "¹⁷O", "count": 1, "place_Å": "1.34 -2.08 1.26", "from_the_nearest_atom_with_the_most_spin_Å": 3.14, "neighbours": "3 Hf at 2.02 to 2.14 Å", "spin_on_each_atom": {"HSE06": 0.024, "DD-PBE0": 0.024, "r²SCAN": 0.025, "PBEsol": 0.027}, "spin_in_its_sphere_in_HSE06": {"s": 0.001, "p": 0.014}, "isotropic_a_MHz": {"HSE06": -7.68, "DD-PBE0": -7.54, "r²SCAN": -8.94, "PBEsol": -6.79}, "core's_part_of_a_in_HSE06_MHz": 2.33, "axial_b_MHz": {"HSE06": -3.1, "DD-PBE0": -3.14, "r²SCAN": -3.4, "PBEsol": -3.34}, "principal_values_in_HSE06_MHz": [-13.9, -4.58, -4.57], "axis_of_b_in_HSE06": "-0.35 0.72 -0.59", "quadrupole_coupling_eQVzz/h_MHz": {"HSE06": 1.26, "DD-PBE0": 1.21, "r²SCAN": 1.11, "PBEsol": 0.98}, "η_in_HSE06": 0.78}, {"nucleus": "¹⁷⁷Hf", "count": 1, "place_Å": "1.92 2.07 -0.51", "from_the_nearest_atom_with_the_most_spin_Å": 2.35, "neighbours": "6 O at 1.99 to 2.28 Å and 1 C at 2.35 Å", "spin_on_each_atom": {"HSE06": -0.003, "DD-PBE0": -0.002, "r²SCAN": -0.004, "PBEsol": 0.002}, "spin_in_its_sphere_in_HSE06": {"p": -0.001, "d": -0.004}, "isotropic_a_MHz": {"HSE06": -9.78, "DD-PBE0": -9.55, "r²SCAN": -12.3, "PBEsol": -8.07}, "axial_b_MHz": {"HSE06": -0.76, "DD-PBE0": -0.74, "r²SCAN": -0.88, "PBEsol": -0.61}, "principal_values_in_HSE06_MHz": [-11.3, -9.33, -8.71], "axis_of_b_in_HSE06": "0.55 0.70 -0.46"}], "agreement_between_methods": {"about": "Each is against HSE06. The overlap is 1 − Σ|s − s′|/Σ(|s| + |s′|) over all atoms, and is 1 where their spins are the same. The counts and the mean are over the shells above that have a principal value of 5 MHz or more in HSE06, and the mean is of the changes' sizes, in the principal value whose axis lies nearest to that of HSE06's largest. DD-PBE0 has nearly HSE06's share of exact exchange in this host, so their agreement is little test.", "DD-PBE0": {"overlap_of_the_atoms'_spins": 0.99, "shells_with_the_same_sign_of_a": "8 of 8", "same_strongest_shell": true, "mean_change_in_the_largest_principal_value_percent": 2}, "r²SCAN": {"overlap_of_the_atoms'_spins": 0.99, "shells_with_the_same_sign_of_a": "8 of 8", "same_strongest_shell": true, "mean_change_in_the_largest_principal_value_percent": 13}, "PBEsol": {"overlap_of_the_atoms'_spins": 0.94, "shells_with_the_same_sign_of_a": "8 of 8", "same_strongest_shell": true, "mean_change_in_the_largest_principal_value_percent": 13}}, "host_crystal": {"space_group": "Pca2_1", "primitive_cell_Å": ["0.0000 5.0301 0.0000", "0.0000 0.0000 5.0588", "5.2461 0.0000 0.0000"], "supercell_matrix": [[-2, 1, -1], [1, -2, -1], [-1, -2, 1]], "nearest_image_Å": 12.4}, "run_times": ["a rough start in PBEsol or PBEsol+U, an HSE06 relaxation, and the couplings in HSE06 and then in the three other methods, in VASP (144 atoms): 7,311 s on 16 vCPUs (AMD EPYC)."]}